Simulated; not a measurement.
{"formula": "TiNi9Si2", "space_group": "P4/mmm", "property": "relaxed structure and formation energy", "method": {"name": "r²SCAN", "program": "dft", "known_error": "On alloys and other crystals with few anions or none in our tests, it missed measured formation enthalpies by 0.05 eV per atom and volumes by 1.5% on average. Its competing phases and elements may have used any of our builds. Put on one zero, their energies agreed within 0.13 meV per atom in nine of ten, but about one magnetic run in fifty ended in another state."}, "notes": ["A learned potential took the relaxation's first steps, and DFT finished it. No distortion of lower symmetry was looked for, except any that an order of spins or orbitals brings, so the crystal may be unstable against one.", "The hull is built from a list of measured and predicted phases of these elements, in the same method. Most of those were relaxed by a learned potential and then loosely by DFT, which in a few left the potential's cell as it was.", "In our tests the cohesive energies of 22 transition metals missed by 0.4 eV per atom on average, and a compound carries its elements' errors in proportion.", "The states at the Fermi level are averaged over about 0.1 eV.", "A label such as Ni1 counts that element's sites, in the structure's order.", "The formation energy is relative to ω-Ti (lower in r²SCAN than its usual form), ferromagnetic fcc Ni and diamond Si.", "Our list of phases has no other structure of this formula, so none was compared."], "structure": {"cell": {"a": 3.511, "c": 10.436}, "sites": [["Ti", "1a", 0, 0, 0], ["Ni", "1c", 0.5, 0.5, 0], ["Ni", "2e", 0, 0.5, 0.5], ["Ni", "2h", 0.5, 0.5, 0.3376], ["Ni", "4i", 0, 0.5, 0.1739], ["Si", "2g", 0, 0, 0.336]], "relaxed_in": "r²SCAN", "before_relaxation": {"source": "a calculated one from the Alexandria database", "space_group": "P4/mmm", "cell": {"a": 3.553, "c": 10.539}, "sites": [["Ti", "1a", 0, 0, 0], ["Ni", "1c", 0.5, 0.5, 0], ["Ni", "2e", 0, 0.5, 0.5], ["Ni", "2h", 0.5, 0.5, 0.3376], ["Ni", "4i", 0, 0.5, 0.1738], ["Si", "2g", 0, 0, 0.3362]]}}, "values": {"formation_energy_eV_per_atom": -0.441, "energy_above_hull_meV_per_atom": 6, "cohesive_energy_eV_per_atom": 5.1, "band_gap_eV": 0.0, "states_at_fermi_level_per_eV_per_atom": 0.4, "unenhanced_sommerfeld_coefficient_mJ_per_K2_per_mol_of_atoms": 0.95, "density_g_per_cm3": 8.16, "volume_Å3_per_atom": 10.72, "magnetic_order": "none", "dimensions_of_bonding": 3, "is_polar": false, "nearest_neighbours_Å": {"Ni–Ni": 2.44, "Ni–Si": 2.44, "Ti–Ni": 2.48}, "neighbours": {"Ti": "12 Ni (4 at 2.48 and 8 at 2.53 Å) [cuboctahedron]", "Ni1": "4 Ti at 2.48 Å and 8 Ni at 2.53 Å [cuboctahedron]", "Ni2": "8 Ni (4 at 2.44 and 4 at 2.48 Å) and 4 Si at 2.45 Å [cuboctahedron]", "Ni3": "8 Ni (4 at 2.44 and 4 at 2.45 Å) and 4 Si at 2.48 Å [cuboctahedron]", "Ni4": "2 Si at 2.44 Å, 8 Ni (2 at 2.45, 4 at 2.48 and 2 at 2.53 Å) and 2 Ti at 2.53 Å [cuboctahedron]", "Si": "12 Ni (4 at 2.44, 4 at 2.45 and 4 at 2.48 Å) [cuboctahedron]"}, "shortest_distances_of_other_pairs_Å": {"Si–Si": 3.42, "Ti–Si": 3.51, "Ti–Ti": 3.51}, "lowest_mixture_of_other_formulas": [{"formula": "Ni3Si", "space_group": "Pm-3m", "share_of_atoms": 0.667, "formation_energy_eV_per_atom": -0.437, "structure_is_from": "the Materials Project"}, {"formula": "TiNi3", "space_group": "P6_3/mmc", "share_of_atoms": 0.333, "formation_energy_eV_per_atom": -0.465, "structure_is_from": "the Materials Project"}], "energy_above_that_mixture_meV_per_atom": 6}, "notes_on_the_results": {"notes": ["The relaxed crystal is itself among the listed phases, one from Alexandria.", "No lower state came from starting with parallel or opposed spins."]}, "run_times": {"relaxation_and_ground_state": ["The learned potential PET-OMat, first guess at the structure, which DFT may not use (12 atoms): 9 s on 4 vCPUs (Intel Xeon).", "r²SCAN single point, 9 runs (12 atoms): from 10 s (256 k-points, light settings) to 37 s (256 k-points, spin-polarised, light settings) on 4 vCPUs (AMD EPYC), summing to 3.1 min.", "r²SCAN single point, 2 runs (24 atoms, 128 k-points, spin-polarised, light settings): 15 to 27 s each on 16 vCPUs (AMD EPYC).", "r²SCAN relaxation (12 atoms, 288 k-points, 6 steps): 11 s on 16 vCPUs (AMD EPYC).", "r²SCAN single point with band energies (12 atoms, 384 k-points, bands at 164 k-points): 10 s on 16 vCPUs (AMD EPYC).", "Together these used 30 vCPU-minutes."]}}